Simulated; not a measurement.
{"formula": "Pd3Zn10", "space_group": "Cm", "property": "orbital make-up of the electronic states", "method": {"name": "r²SCAN, with Löwdin's projections of the states", "program": "our DFT code", "known_error": "In our tests on 61 crystals, our DFT code and VASP agreed within 0.05 eV on a centre and 1 point on a share nine times in ten, but another choice of orbitals often changes a share by 10 to 60% of itself, and typically moves a centre by 0.1 eV, or by 0.3 for an early metal's d and 0.7 for a metal's p."}, "notes": ["Our DFT code projects the states on free atoms' orbitals, made orthogonal by Löwdin's method, and our own script averages over energy, so counts and shares are approximate.", "A shell's centre is the mean energy of the middle 80% of its filled states, over all its element's atoms, and its marks are the means around their 10% and 90% points. Its count includes its share of the bonds, so a formally empty shell has one too.", "In our tests against measurement (in arXiv:1505.05245 and arXiv:2007.11150), r²SCAN put the d states of Zn and Cd 1.6 to 3.2 eV too high.", "Energies are from the Fermi level, and states are counted down to −12 eV, or −17 for Zn 3d. A shell may have gaps between its marks, so its centre is a mean and needn't be a level. Weight in a distant band can pull a mark far out, and the centre too.", "Densities of states are of both spins, and are converged to about 5%, except beside narrow peaks and in dips. Those at the Fermi level are averaged over about 0.1 eV, so beside a steep edge they take in its tail."], "caution": "Some of these results are doubtful; see the notes after them.", "values": {"filled_shells": {"Pd 4d": {"electrons_per_atom": 9.6, "centre_eV": -3.44, "lower_mark_eV": -5.6, "upper_mark_eV": -2.1}, "Zn 3d": {"electrons_per_atom": 10.0, "centre_eV": -7.55, "lower_mark_eV": -8.2, "upper_mark_eV": -6.9}}, "states_at_the_fermi_level_per_eV_per_atom": 0.26, "mean_states_per_eV_per_atom_in_ranges_from_the_fermi_level": {"−1.5 to 0 eV": 0.32, "−0.3 to 0 eV": 0.32, "0 to 0.3 eV": 0.21, "0 to 1.5 eV": 0.16}, "shares_at_the_fermi_level_percent": {"Pd 4d": 15, "Zn 3d": 2, "the rest": 84}, "states_at_the_fermi_level_per_eV_per_atom_of_its_element": {"Pd 4d": 0.17, "Zn 3d": 0.005}}, "structure": {"cell": {"a": 9.013, "b": 12.779, "c": 7.758, "beta": 124.37}, "sites": [["Pd", "2a", 0, 0, 0], ["Pd", "2a", 0.3631, 0, 0.6816], ["Pd", "4b", 0.0481, 0.3281, 0.3618], ["Pd", "4b", 0.1841, 0.1827, 0.9829], ["Zn", "2a", 0.0079, 0, 0.3566], ["Zn", "2a", 0.1091, 0, 0.752], ["Zn", "2a", 0.3578, 0, 0.1489], ["Zn", "2a", 0.604, 0, 0.5874], ["Zn", "2a", 0.7091, 0, 0.984], ["Zn", "2a", 0.7148, 0, 0.3389], ["Zn", "4b", 0.0338, 0.3234, 0.7001], ["Zn", "4b", 0.1792, 0.1733, 0.624], ["Zn", "4b", 0.2482, 0.1127, 0.3412], ["Zn", "4b", 0.3151, 0.3117, 0.3167], ["Zn", "4b", 0.361, 0.3629, 0.689], ["Zn", "4b", 0.4221, 0.3199, 0.0639], ["Zn", "4b", 0.4845, 0.1333, 0.9922]], "relaxed_in": "r²SCAN", "starting_structure": "a calculated one from the Materials Project"}, "ground_state": {"method": "r²SCAN", "program": "our DFT code", "energy_above_hull_meV_per_atom": 7, "magnetic_order": "none"}, "notes_on_the_results": {"notes": ["Within 1.5 eV of the Fermi level the density of states, per eV and atom and averaged over about 0.1 eV, is highest (0.35) at −0.35 eV. Within 1.5 eV of the Fermi level it is lowest (0.090) at +0.85 eV.", "The rest of the states lies in shells that aren't named, such as most elements' outer s, or in no orbital, as between the atoms. At the Fermi level it is so large that the named shells are a poor description. Most metals' empty p shells aren't projected on, so their neighbours' counts and shares take in part of that weight."]}, "run_times": {"this_property": ["Our DFT code, r²SCAN single point with density of states (26 atoms, 6×6×6 k-mesh, 10×10×10 k-mesh for the density of states): 10 min on 16 vCPUs (Intel Xeon)."]}}